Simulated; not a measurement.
{"formula": "La3Ge5", "space_group": "Cmcm", "property": "electric field gradients and quadrupole couplings", "method": {"name": "r²SCAN", "program": "dft", "known_error": "In our tests on 74 crystals, 83 quadrupole couplings of various elements lay typically 10% from the measured ones, and within 25% four times in five, though small ones can be far off."}, "notes": ["The gradients are for atoms at rest. Vzz is the tensor's principal value of largest size. A coupling is the size of eQVzz/h, for the isotope's tabulated quadrupole moment Q (Stone, IAEA, INDC(NDS)-0833, 2021). A site's number counts its element's sites in the structure's order."], "caution": "Some of these results are doubtful; see the notes after them.", "structure": {"cell": {"a": 9.792, "b": 7.97, "c": 9.816}, "sites": [["La", "4c", 0, 0.1505, 0.25], ["La", "8e", 0.2938, 0, 0], ["Ge", "4c", 0, 0.5516, 0.25], ["Ge", "8f", 0, 0.1903, 0.5582], ["Ge", "8g", 0.1933, 0.7859, 0.25]], "relaxed_in": "r²SCAN", "starting_structure": "a calculated one from the Open Quantum Materials Database"}, "values": {"sites": {"La1": {"Vzz_1e21_V_per_m2": -2.5, "asymmetry": 0.35, "Vzz_axis": "along c (towards a neighbouring Ge)", "isotope": "139La", "quadrupole_coupling_size_MHz": 12.4, "highest_NQR_line_MHz": 2.63}, "La2": {"Vzz_1e21_V_per_m2": 1.64, "asymmetry": 0.31, "Vzz_axis": "at 67° to its shortest bond (to Ge)", "isotope": "139La", "quadrupole_coupling_size_MHz": 8.16, "highest_NQR_line_MHz": 1.73}, "Ge1": {"Vzz_1e21_V_per_m2": -6.34, "asymmetry": 0.74, "isotope": "73Ge", "quadrupole_coupling_size_MHz": 30.0, "highest_NQR_line_MHz": 4.78}, "Ge2": {"Vzz_1e21_V_per_m2": 9.4, "asymmetry": 0.9, "isotope": "73Ge", "quadrupole_coupling_size_MHz": 44.6, "highest_NQR_line_MHz": 6.91}, "Ge3": {"Vzz_1e21_V_per_m2": -5.77, "asymmetry": 0.65, "isotope": "73Ge", "quadrupole_coupling_size_MHz": 27.3, "highest_NQR_line_MHz": 4.39}}}, "ground_state": {"method": "r²SCAN", "program": "dft", "energy_above_hull_meV_per_atom": 50, "magnetic_order": "none"}, "notes_on_the_results": {"notes": ["At Ge1, Ge2 and Ge3, a coarser mesh of k-points may change the gradient by up to a quarter, or by 0.04 × 10²¹ V/m² where it is small.", "Where the asymmetry is near 1, Vzz's sign and axis say little.", "The remaining notes are on the crystal's structure and ground state.", "The crystal lies 50 meV per atom above another structure of this formula, one from the Materials Project in space group Fdd2."]}, "run_times": {"this_property": ["r²SCAN single point with electric field gradients, 2 runs (16 atoms): 19 s (240 k-points) and 39 s (500 k-points) on 16 vCPUs (Intel Xeon)."]}}